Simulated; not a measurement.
{"formula": "VNi12Sb3", "space_group": "P4/mmm", "property": "magnetocrystalline anisotropy and orbital moments", "method": {"name": "r²SCAN with spin–orbit coupling, in the projected form, by second variation, summed by tetrahedra, without the spins' canting", "program": "dft", "known_error": "On 20 ferromagnetic metals in our tests, given their measured structures and orders, it had the measured easy direction for 16 and the anisotropy constant within a factor of two for 10, but another order can reverse its sign. r²SCAN has no unique form for spins that can tilt. On 60 random magnets with small cells, in the DFT code but with smearing, older PAW data and coarser k-meshes, the spin–orbit part in its multicollinear form, which we trust less, differed from the projected form's by a median of 21%, and had the other sign for 6."}, "notes": ["The anisotropy is for 0 K, and includes the dipolar energy. We haven't tested the orbital moments against measurements.", "An element's sites are numbered as they come in the structure."], "caution": "Some of these results are doubtful; see the notes after them.", "structure": {"cell": {"a": 3.658, "c": 14.554}, "sites": [["V", "1a", 0, 0, 0], ["Ni", "1c", 0.5, 0.5, 0], ["Ni", "1d", 0.5, 0.5, 0.5], ["Ni", "2h", 0.5, 0.5, 0.2432], ["Ni", "4i", 0, 0.5, 0.1127], ["Ni", "4i", 0, 0.5, 0.3718], ["Sb", "1b", 0, 0, 0.5], ["Sb", "2g", 0, 0, 0.2439]], "relaxed_in": "r²SCAN", "starting_structure": "a calculated one from the Alexandria database"}, "values": {"anisotropy_constant_MJ_per_m3": -0.12, "anisotropy_energy_meV_per_magnetic_atom": -0.019, "easy_plane_at_right_angles_to": "c", "direction_is_clear_of_the_k_point_error": false, "spin_magnetisation_T": 0.1, "orbital_moments_μB": {"spins along c": {"V": -0.003, "Ni2": 0.006, "Ni3": 0.009, "Ni5": 0.023}, "spins along a": {"V": 0.0, "Ni2": 0.015, "Ni3": 0.017, "Ni5": 0.017}}}, "ground_state": {"method": "r²SCAN", "program": "dft", "energy_above_hull_meV_per_atom": 42, "magnetic_order": "ferromagnetic", "kind_of_order_is_decided_in_this_method": false}, "notes_on_the_results": {"notes": ["Spin–orbit coupling is added to the collinear state by second variation. In r²SCAN the spin moments within atomic spheres are V 0.22, Ni2 0.15, Ni3 0.17, Ni5 0.22 μB. The magnetic atoms are taken to be those of V, Ni2, Ni3 and Ni5.", "The spins come out lying in the plane at right angles to c. Along c they cost 0.0187 meV per magnetic atom more, so K = −0.123 MJ/m³, to within about 0.063 from the k-points and how they are summed. K is too near its error, so which direction is easier isn't settled.", "In meV per magnetic atom, the energy along a less that along c is made of +0.0007 from spin–orbit coupling in second variation with smearing, −0.0192 from removing the smearing and −0.0001 from the dipolar fields between the atoms (without a sample's shape). Half the change in each element's spin–orbit energy is V +0.0019, Ni −0.0006, Sb −0.0034. That splits what two elements cause together equally between them, and would add up to the first part if second order were exact. Here the shares add up to −0.0021, which is far from it, so they are at best a rough guide to which element causes the anisotropy.", "Orbital moments are means over a site's atoms, projected on orthogonalised (Löwdin) atomic orbitals, in second variation, and positive where parallel to the atom's spin.", "The anisotropy field 2|K|/M would be 3.12 T, but no field, magnetic hardness or energy product is given as a value, since K's sign isn't settled.", "The elements' parts add up to far more than the first part, as second order isn't enough, so second variation may be far off a self-consistent result.", "The dipolar part is summed over the spin density of the run without spin–orbit coupling. It leaves out each atom's field on itself, taking an atom to be all the points that lie nearest to it.", "In its projected form, r²SCAN sees the spin density only along the direction that is being tested, so a tilt of the spins away from that direction has no exchange field. Symmetry lets the spins cant when they lie along some of these directions. The projected form leaves out the energy of that canting, which can exceed the whole anisotropy, and reverse its sign.", "By the DFT code's own check, second variation's spin–orbit part may be off even in sign, through terms of higher order in the coupling or too coarse a k-mesh.", "The finest k-mesh has 5,400 points. The directions' energies are summed on it by tetrahedra, which have no smearing but converge more slowly with the k-mesh. The density, the spin and orbital moments and the elements' shares have a Gaussian smearing of 0.1 eV. The PAW data and the cutoff, of 528 eV, are the defaults of the DFT code.", "The remaining notes are on the crystal's structure and ground state.", "The magnetic order is undecided, since the lowest states are too close to rank with confidence. DFT often gives a metal weak moments that the real one lacks, so this one's may not be real."]}, "run_times": {"this_property": ["r²SCAN single point (16 atoms, 200 k-points, spin-polarised): 34 s on 8 vCPUs (Intel Xeon).", "NumPy and SciPy, dipolar sum over the spin density: 7 s on 8 vCPUs (Intel Xeon).", "r²SCAN single point with force-theorem magnetic anisotropy, continued from the converged state, 2 runs (16 atoms, 200 k-points, spin-polarised): 4.1 min (1,600-point k-mesh for the non-self-consistent bands) and 9.1 min (5,400-point k-mesh for the non-self-consistent bands) on 8 vCPUs (Intel Xeon).", "Together these used 1.9 vCPU-hours."]}}